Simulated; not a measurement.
{"formula": "Ba2TiSi2O8", "space_group": "P4bm", "property": "vacancy", "of": {"defect": "Ba vacancy", "charge": 0}, "method": {"name": "r²SCAN supercell, relaxed in a fixed cell", "program": "dft", "known_error": "In 25 pure metals the vacancy's energy was 0.3 eV from the measured one on average and up to 1.1 eV off, and five vacancies other than O's in compounds with a gap were 0.2 to 1.1 eV too low; no alloy or metallic compound was checked, and of magnetic compounds only two oxides, whose O vacancies were 0.3 and 0.9 eV too high."}, "notes": ["It is in a supercell of 78 atoms that repeats every 10.0 Å.", "In the compound the chemical potential of Ba is at most its element's, and wherever it is lower, the vacancy costs less by as much.", "Only the neutral defect was calculated, though in a crystal with a gap a charged one may cost less.", "The remaining notes are on the crystal's structure and ground state.", "In a wide-gap oxide of Ti, V, Nb, Ta, Mo or W, the gap in r²SCAN is typically 0 to 15% below the measured edge of absorption, by our tests."], "caution": "Some of these results are doubtful; see the notes after them.", "structure": {"cell": {"a": 8.552, "c": 5.214}, "sites": [["Ba", "4c", 0.1731, 0.6731, 0], ["Ti", "2a", 0, 0, 0.4596], ["Si", "4c", 0.3719, 0.8719, 0.4831], ["O", "2a", 0, 0, 0.7833], ["O", "2b", 0.5, 0, 0.3673], ["O", "4c", 0.3736, 0.8736, 0.7884], ["O", "8d", 0.0772, 0.2073, 0.3518]], "relaxed_in": "r²SCAN", "starting_structure": "a measured one from the Crystallography Open Database"}, "values": {"formation_energy_with_its_atom_put_in_its_element_eV": 11.0, "element_as": "bcc Ba (space group Im-3m)", "change_of_net_moment_muB": 0.0}, "ground_state": {"method": "r²SCAN", "program": "dft", "energy_above_hull_meV_per_atom": 0, "magnetic_order": "none"}, "notes_on_the_results": {"notes": ["With no atom moved, it would take 12.31 eV in a run without spin, and perhaps far less with spin.", "Relaxing moves the nearest atoms: 8 O by between 0.18 Å inwards and 0.21 Å outwards. That counts only the distance from the site, and the whole move is up to 0.81 Å. The distances that shorten by 0.4 Å or more, to under 3.6 Å, are 2 Ba–O from 3.36 to 2.90 Å, 2 Ba–O from 4.01 to 3.14 Å, 1 O–O from 3.06 to 1.48 Å, 2 O–Si from 3.47 to 2.66 Å and 2 O–O from 4.03 to 3.44 Å. Further out, 2 O move by 0.8 Å.", "The crystal's gap in r²SCAN is 4.39 eV, and the vacancy leaves 2.0 empty states in it, about 3.8 eV above the valence band. Its filled levels lie up to about 0.2 eV above the valence band.", "A learned potential (PET-OMat) gave DFT its first guess, and found no other low minimum by pushing the atoms around this vacancy. Four further starting structures for DFT had a new bond between two of the vacancy's anions. One of those gave the lowest form. Also relaxed: the same site from a starting structure with bonded anions, 0.23 eV higher (its largest move is O's 0.47 Å and its shortest new contact is O–O at 2.33 Å); the same site from its first guess, 0.35 eV higher (its largest move is O's 0.41 Å); the same site from a starting structure with bonded anions, 2.50 eV higher (its largest move is O's 1.36 Å and its shortest new contact is O–O at 1.58 Å)."]}, "run_times": {"this_property": ["The learned potential PET-OMat, relaxations of a supercell with a vacancy (77 atoms, 1 defect position): 3.4 min on 16 vCPUs (AMD EPYC).", "r²SCAN relaxation in a fixed cell, 11 runs (9 k-points): from 29 s (77 atoms, 5 steps) to 3.5 min (77 atoms, spin-polarised, 19 steps) on 16 vCPUs, summing to 17 min.", "r²SCAN single point, 24 runs (77 atoms): from 24 s (9 k-points) to 86 s (9 k-points, spin-polarised) on 16 vCPUs (AMD EPYC), summing to 18 min.", "r²SCAN single point, 2 runs (26 atoms): 18 s (27 k-points) and 25 s (48 k-points) on 4 vCPUs (AMD EPYC).", "Together these used 10 vCPU-hours.", "Its runs, timed or not, include those on the perfect crystal, but not any shared ones behind its element's energy."]}}